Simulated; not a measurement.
{"what": "The least recoil energy that knocks Cu off a surface, as in sputtering and in the ion step of plasma atomic layer etching", "surface": "bare Cu(111), then modified (added F: 1 in the cell, or 1.5 per nm²)", "kick": "It's given to the Cu atom, along the outward normal.", "series": "Other records change the material, its ending, the modifier, its coverage, the kicked atoms or the angle.", "method": "Born–Oppenheimer molecular dynamics in plane-wave PAW DFT, with r²SCAN in VASP, a cutoff of 400 eV and no dipole correction. It has a shifted 2×2 mesh, Gaussian smearing of 0.2 eV, whose free energy it follows, and the PAW files Cu and F.", "search": "The kicked atoms are given one common velocity, and the rest start still, at 0 K. Velocity Verlet moves them on VASP's forces, with no thermostat and a time step that keeps each move under about 0.1 Å. As bonds stretch, the electrons are solved again from spin-polarised starts, and a lower state is taken. A trial near the threshold then goes back to about where that state became the lower. The energy that it still gains is added to the outward motion of the kicked atoms and their ligands. A trial ends once the leading atom has turned back, or has come clear, with whatever it carries, by 2.5 Å more than the covalent radii's sum and at least 4 Å, or by 0.8 Å less once it's over the whole slab and pulled by under 0.2 eV/Å. One that does neither in 1.6 ps or 700 steps, or that nears the slab's next image, counts as not leaving. One that is clear counts as leaving if it has energy to spare. That is its kinetic energy along the normal, less the binding that remains and the numerical drift of the total energy, of which a hot molecule, or one with atoms that weren't kicked, is charged only its rise's share. The binding comes from the slab and the fragment calculated apart, each neutral and as it stands. Kicks are tried until one that takes it off and one that doesn't lie within 6%. That assumes that a stronger kick never does less, which can fail where the atom runs into others or can take them with it. Where that seemed likely, a weaker kick was tried too.", "limits": "This is one site and one direction, and counts only the first flight. What leaves is taken to be neutral, and the electrons stay in their lowest state that was found. Their total spin is free to change, which a real flight may be too quick for, and would then cost more. There are no vibrations, which would spread the threshold, and no spin–orbit coupling, which would lower it for a heavy open-shell atom. It isn't the ion energy at which sputtering begins, since an ion passes on only part of its energy, and that has to be turned outwards.", "check_against_measurements": "Three thresholds in r²SCAN were checked against electron-beam damage. A threshold's largest part is the energy to free an atom, which was checked by 24 elements' cohesive energies, without zero-point or spin–orbit terms. In r²SCAN those are a mean of 0.36 eV (6%) off, and the differences between elements 0.51 eV (25%), of which 94% have the right sign. The three thresholds meet the marks that were set beforehand, but those differences miss theirs, of 20%, so a comparison between elemental solids is rough. Cu's own cohesive energy is 3.86 eV, 10.7% over the measured one (Kittel, 2005). Its bonds to other elements weren't checked.", "slab": "Cu₆₀F, over 66 Å². The slab was cut from the bulk crystal, with 5 atomic layers. The lowest 2 are held at the bulk's places. The modified layer is the lowest, in r²SCAN+rVV10 in our DFT code, of those that learned potentials proposed after 7,036 trial structures. A plasma leaves a layer that is less ordered, and often thicker. Its lattice is r²SCAN+rVV10's, from our DFT code. Its free atoms were relaxed in r²SCAN in VASP, to a largest force of 0.03 eV/Å.", "threshold_in_r²SCAN": {"eV": 5.69, "between_eV": [5.409, 5.706], "found": "where the spare energy vanishes, by interpolation", "the_Cu_leaves_just_above_it_as": "Cu", "ratio_to_the_frozen_removal_energy": 1.24}, "the_kicked_atoms": {"about": "In r²SCAN, before the kick. Bonds are judged by distance, up to 1.25 times the covalent radii's sum, but none is counted between a compound's cations, and only one for an H on a non-metal. Bader's charges scatter by about 0.1 e between like atoms.", "kicked_mass_Da": 63.5, "depth_of_the_Cu_under_the_highest_atom_Å": 1.4, "bonds_to_the_rest_Å": {"Cu–Cu": [2.47, 2.47, 2.48, 2.55, 2.55, 2.55, 2.55, 2.64, 2.65], "Cu–F": [2.08]}, "in_the_way": "Going straight, a kicked Cu would pass 1.55 Å from F 60. They're 2.09 Å apart at rest, and their covalent radii sum to 1.89. So it probably has to squeeze past, and the threshold may not be a measure of its bonds alone.", "Bader_charges_e": {"the_kicked_Cu": 0.18, "mean_of_the_atoms_that_hold_it": {"Cu": 0.04, "F": -0.73}}}, "frozen_removal_energy": {"about": "The energy to take the kicked atoms far away with every atom frozen, theirs and the slab's, as single points on the r²SCAN structure. The slab and the free atoms are each neutral, and each the lowest that a few starting spins led to. The other methods start from r²SCAN's electronic states, and only rVV10 has long-range dispersion. Nothing relaxes, so it's more than a desorption energy.", "eV": {"r²SCAN": 4.58, "r²SCAN+rVV10": 4.86, "PBEsol": 4.81, "RPBE": 3.31}, "the_methods": "agree that it costs energy", "spread_eV": 1.54, "spread_%_of_r²SCAN's": 33.7, "moments_in_r²SCAN_μB": {"free Cu": 1, "the slab that is left": 0.17}}, "trials_in_r²SCAN": [{"kick_eV": 5.409, "outcome": "Cu comes clear, but would fall back", "after_fs": 196, "steps_calculated": 68, "highest_rise_Å": 4.28, "binding_that_remains_eV": 0.15, "spare_eV": -0.32, "gained_by_changes_of_spin_state_eV": 0.03, "drift_of_the_total_energy_%_of_the_kick": 9.0}, {"kick_eV": 5.706, "outcome": "Cu leaves", "after_fs": 174, "steps_calculated": 62, "highest_rise_Å": 4.32, "binding_that_remains_eV": 0.16, "spare_eV": 0.02, "gained_by_changes_of_spin_state_eV": 0.04, "drift_of_the_total_energy_%_of_the_kick": 7.8}, {"kick_eV": 6.02, "outcome": "Cu leaves", "after_fs": 159, "steps_calculated": 60, "highest_rise_Å": 4.31, "binding_that_remains_eV": 0.18, "spare_eV": 0.34, "gained_by_changes_of_spin_state_eV": 0.03, "drift_of_the_total_energy_%_of_the_kick": 6.9}, {"kick_eV": 6.715, "outcome": "Cu leaves", "after_fs": 133, "steps_calculated": 54, "highest_rise_Å": 4.22, "binding_that_remains_eV": 0.19, "spare_eV": 1.1, "gained_by_changes_of_spin_state_eV": 0.03, "drift_of_the_total_energy_%_of_the_kick": 6.0}], "the_slowest_flight_that_left": {"about": "In r²SCAN, after the kick of 5.706 eV. The rise, the kinetic energy and the pull are along the normal, for the centre of mass of the kicked atoms with any ligands that hung on them, less any that have broken away. Their moment is that within the PAW spheres, which hold only part of it.", "columns": ["fs", "rise_Å", "kinetic_energy_eV", "the_cell's_potential_energy_eV", "pull_back_eV_per_Å", "moment_μB"], "rows": [[13.99, 0.57, 5.15, 0.54, 1.74, 0.0], [25.69, 1.02, 4.37, 0.88, 1.51, 0.0], [40.74, 1.54, 3.66, 1.58, 1.3, 0.0], [57.29, 2.06, 2.86, 2.69, 1.62, 0.0], [76.2, 2.58, 2.06, 3.48, 1.55, 0.0], [95.81, 3.03, 1.45, 4.02, 1.12, 0.0], [121.97, 3.52, 0.95, 4.5, 0.84, 0.0], [154.66, 4.04, 0.71, 4.96, 0.4, 0.26]], "hardest_pull_eV_per_Å": 1.92, "at_a_rise_of_Å": 0.75, "as_Cu_comes_clear": {"angle_from_the_normal_deg": 29, "kinetic_energy_of_its_sideways_motion_eV": 0.19, "kinetic_energy_of_the_slab_eV": 0.64, "largest_move_of_an_atom_of_the_slab_Å": 0.54}}, "least_energy_of_a_particle_that_could_give_the_kick": {"about": "By the kinematics of one elastic head-on collision, from the r²SCAN threshold. They hold only for one direct hit from behind the atom, as by an electron that has crossed a thin foil, and aren't thresholds for a plasma's ions.", "an_ion_eV": {"He": 25.5, "Ne": 7.77, "Ar": 6.0, "Kr": 5.8, "Xe": 6.47}, "an_electron_keV": 144.0}, "tests_of_the_method": {"The frozen removal energy in r²SCAN on a shifted 4×4 mesh": {"eV": 4.64, "difference_eV": 0.05, "difference_%": 1.2}}, "structure": {"about": "In Å, with atoms counted from 0.", "cell": [[8.721, 0.0, 0.0], [-4.36, 7.553, 0.0], [0.0, 0.0, 23.6]], "symbols": ["Cu", "Cu", "Cu", "Cu", "Cu", "Cu", "Cu", "Cu", "Cu", "Cu", "Cu", "Cu", "Cu", "Cu", "Cu", "Cu", "Cu", "Cu", "Cu", "Cu", "Cu", "Cu", "Cu", "Cu", "Cu", "Cu", "Cu", "Cu", "Cu", "Cu", "Cu", "Cu", "Cu", "Cu", "Cu", "Cu", "Cu", "Cu", "Cu", "Cu", "Cu", "Cu", "Cu", "Cu", "Cu", "Cu", "Cu", "Cu", "Cu", "Cu", "Cu", "Cu", "Cu", "Cu", "Cu", "Cu", "Cu", "Cu", "Cu", "Cu", "F"], "positions": [[-1.454, 2.518, 2.0], [-1.454, 5.035, 2.0], [-3.634, 6.294, 2.0], [0.727, 1.259, 2.0], [0.727, 3.776, 2.0], [2.907, 0.0, 2.0], [2.907, 2.518, 2.0], [2.907, 5.035, 2.0], [0.727, 6.294, 2.0], [5.087, 1.259, 2.0], [5.087, 3.776, 2.0], [7.267, 0.0, 2.0], [-0.727, 1.259, 4.056], [-0.727, 3.776, 4.056], [-2.907, 5.035, 4.056], [1.454, 0.0, 4.056], [1.454, 2.518, 4.056], [-0.727, 6.294, 4.056], [3.634, 1.259, 4.056], [3.634, 3.776, 4.056], [1.454, 5.035, 4.056], [5.814, 0.0, 4.056], [5.814, 2.518, 4.056], [3.634, 6.294, 4.056], [0.006, -0.006, 6.134], [0.006, 2.507, 6.142], [-2.179, 3.781, 6.15], [-2.181, 6.292, 6.172], [2.181, 1.252, 6.133], [-0.008, 5.037, 6.134], [4.354, -0.003, 6.133], [4.366, 2.527, 6.15], [2.18, 3.777, 6.118], [2.169, 6.293, 6.141], [6.541, 1.258, 6.118], [4.364, 5.038, 6.149], [-3.628, 6.294, 8.258], [0.734, 1.242, 8.243], [-1.452, 2.515, 8.187], [-1.457, 5.04, 8.258], [2.903, -0.006, 8.254], [0.726, 3.778, 8.18], [0.709, 6.292, 8.242], [5.088, 1.256, 8.179], [2.904, 2.517, 8.179], [2.904, 5.035, 8.186], [7.269, 0.0, 8.18], [5.095, 3.79, 8.25], [-2.946, 4.967, 10.328], [1.411, 0.059, 10.333], [-0.745, 1.252, 10.245], [-0.711, 3.738, 10.236], [-0.656, 6.286, 10.333], [1.454, 2.524, 10.24], [1.456, 5.017, 10.245], [5.819, 0.004, 10.24], [3.645, 1.278, 10.23], [3.614, 3.767, 10.247], [3.592, 6.288, 10.236], [5.815, 2.497, 10.247], [-2.176, 6.307, 11.728]], "held_atoms": [0, 1, 2, 3, 4, 5, 6, 7, 8, 9, 10, 11, 12, 13, 14, 15, 16, 17, 18, 19, 20, 21, 22, 23], "kicked_atoms": [48], "direction_of_the_kick": [0, 0, 1], "moves_of_over_0.2_Å_by_the_end_of_the_trial_at_5.706_eV": {"Cu 48": [-0.55, -0.96, 4.32], "Cu 57": [0.03, 0.09, 0.25], "Cu 59": [0.06, 0.08, 0.25], "F 60": [0.27, 0.46, 0.1]}}, "run_times": ["r²SCAN relaxation in VASP, 2 runs (61 atoms): 851 to 3,682 s each on 32 vCPUs (AMD EPYC, Intel Xeon).", "single point in VASP (r²SCAN), 8 runs (60 to 61 atoms): 261 to 1,382 s each on 32 vCPUs (AMD EPYC, Intel Xeon).", "single points of a free atom or molecule in VASP, in several spin states (r²SCAN) (1 atoms): 79 s on 16 vCPUs (AMD EPYC).", "a leg of a r²SCAN trajectory in VASP, 9 runs (61 atoms): 936 to 5,019 s each on 32 vCPUs (AMD EPYC, Intel Xeon).", "single points in VASP (r²SCAN, r²SCAN+rVV10, PBEsol, RPBE), 2 runs (60 to 61 atoms): 373 to 1,057 s each on 32 vCPUs (AMD EPYC, Intel Xeon).", "single points of a free atom or molecule in VASP, in several spin states (r²SCAN, r²SCAN+rVV10, PBEsol, RPBE) (1 atoms): 105 s on 16 vCPUs (AMD EPYC).", "r²SCAN single point in VASP, with Bader's charges by critic2 (61 atoms): 236 s on 32 vCPUs (AMD EPYC)."]}